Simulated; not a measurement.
{"property": "adsorption energy", "adsorbate": "H2S", "adsorbate_name": "hydrogen sulfide", "adsorbate_formula": "H2S", "surface": "a free monolayer of MoS₂", "series": ["Adsorption of the hydrides of Si, P, S and Cl on a free monolayer of MoS₂, changing the element", "Adsorption of the hydrides of group 16 on a free monolayer of MoS₂, changing the element", "Adsorption of H2S and the thiols, RSH, on a free monolayer of MoS₂, changing the group R", "Adsorption of H2S on layered materials, changing the material"], "definition": "The energy of the slab with one adsorbate, less those of the relaxed clean slab and the free adsorbate, so that a negative one means binding. It has no zero-point, thermal or spin–orbit term.", "method": "Plane-wave PAW DFT in our DFT code, with a dipole correction and Gaussian smearing of 0.01 eV, extrapolated to none. r²SCAN+rVV10 relaxed the slabs at a cutoff of 570 eV with a shifted 2×2 mesh. rev-vdW-DF2, RPBE-D3, HSE06-D3 and ωB97M-V are self-consistent single points on those structures, at 510 eV (570 for ωB97M-V). D3 is the dftd3 library's, with zero damping for RPBE and Becke–Johnson damping for HSE06. VASP 6.6.1 repeated the main single points at 600 eV, from two starts of the spins and with a free moment. The free adsorbate is in a box, at Γ. Our DFT code's cutoffs are the middle of a smooth edge, and its single points have its search for lower electronic states. The slab's runs have no spin, and that with the adsorbate was tested for a magnetic state.", "slab": "The sheet has the bulk crystal's lattice, and one atom is held so that it can't drift. Its cell has 32 S and 16 Mo, and one adsorbate on one side, which is 0.72 per nm².", "search": "The learned potential PET-MAD with D3 and another learned potential proposed poses from 208 starts and 48 further moves. DFT took a few steps in 10 trials, and went on to relax 4. The search was for the whole molecule, and didn't look for its reactions, whose products may lie much lower. Starts were put in contact, so a barrier may lie between the gas and a structure here.", "known_errors": "Against 9 measured energies of hydrocarbons, N₂ and CO on graphite or graphene, r²SCAN+rVV10 passed our check. It missed them by 0.01 eV on average (3% of their mean), and changes between like cases by 0.02 eV (7%). The other methods' errors in the energies were 6% in rev-vdW-DF2 and 6% in RPBE-D3. None of those adsorbates had S, so this case counts as unchecked. In 76 adsorptions of molecules on silicon and, less often, its oxide and nitride, mostly weak ones, the mean differences from our values corrected to CCSD(T) were 8% (0.05 eV) for r²SCAN+rVV10, 10% for rev-vdW-DF2, 12% for ωB97M-V, 15% for RPBE-D3 and 17% for HSE06-D3. In 70 random cases, two searches that were at least as thorough as this one differed by over 0.05 eV in five (by up to 1.2 eV, or about 50%), and in a sixth only one of them found a minimum with the molecule whole. So a lower structure is missed in a few per cent or more. In 25 cases, 1.3 to 2 times the area moved the energy by 0.02 eV on average (1%), and 0.19 at most. In 27 cases on nine crystalline faces, a slab half as thick again moved it by 0.01 eV on average (1%) and 0.08 at most, but on rutile TiO₂(110) the thickness moved it by up to 0.3 eV (12%).", "adsorption_energy_eV": {"r²SCAN+rVV10": -0.16, "rev-vdW-DF2": -0.17, "RPBE-D3": -0.18, "HSE06-D3": -0.25, "ωB97M-V": -0.19, "r²SCAN+rVV10 in VASP": -0.17}, "agreement": "The 5 functionals agree on the sign. They span 0.09 eV, or 56% of r²SCAN+rVV10's value.", "in_r²SCAN+rVV10": {"geometry": {"about": "A bond here is a distance within 0.4 Å of the sum of two covalent radii, or 0.3 Å with H.", "binding": "No atom of it is within bonding distance of the surface, and it has no ordinary hydrogen bond.", "pair_that_comes_nearest_to_a_bond_ang": {"adsorbate S to surface S": 3.79}, "height_of_its_lowest_S_over_the_outermost_S_ang": 3.32, "its_most_changed_bonds_free_and_adsorbed_ang": {"S–H": [[1.341, 1.342], [1.341, 1.342]]}, "largest_move_in_the_slab_but_for_H_ang": {"S": 0.01}, "shortest_distance_to_its_periodic_images_ang": 10.77}, "parts_of_the_energy_eV": {"straining_the_slab": 0.0, "straining_the_adsorbate": 0.0, "joining_the_two_in_those_shapes": -0.16}, "rVV10's_term_within_the_whole_eV": -0.11, "bader_charges_e": {"net_on_the_adsorbate's_atoms": 0.02}, "dipole_of_the_free_adsorbate_debye": 1.01, "shift_of_the_vacuum_level_on_adsorption_eV": 0.05, "vibrations": {"about": "Harmonic and unscaled. The slab is fixed. Modes against the surface are rough, and those under 100 cm⁻¹ aren't listed.", "free_per_cm": [2717, 2702, 1202], "adsorbed_per_cm": [2705, 2690, 1194, 122, 117], "change_of_zero_point_energy_on_adsorption_eV": 0.02}, "structure": {"about": "In Å, from the slab's nearest atom, with z along the outward normal.", "cell_ang": [[12.693, 0.0, 0.0], [-6.346, 10.992, 0.0], [0.0, 0.0, 20.0]], "adsorbate": ["S -1.59 -0.91 3.32", "H -1.34 0.35 2.95", "H -0.36 -1.31 2.96"], "nearest_atoms_of_the_slab": ["S 0.00 0.00 0.00", "S -3.18 0.00 0.00", "S -1.59 -2.76 0.00", "S -1.59 2.75 0.00", "S 1.58 -2.75 0.01", "Mo -1.59 0.91 -1.55", "Mo -0.01 -1.83 -1.55", "S 3.17 0.00 0.00", "S 1.58 2.75 0.00", "S -4.76 -2.75 0.01"]}}, "orbital_levels_from_the_vacuum_eV": {"about": "A thin slab's edges differ from a thick crystal's, and may be those of either face. An empty level within 1.2 eV of the vacuum is left out.", "r²SCAN+rVV10": {"clean_slab_over_the_whole_zone": {"highest_filled": -6.16, "lowest_empty": -4.4}, "free_adsorbate": {"highest_filled": -6.54}, "clean_slab_on_the_mesh": {"highest_filled": -6.19, "lowest_empty": -4.34}, "with_the_adsorbate_on_the_mesh": {"highest_filled": -6.21, "lowest_empty": -4.39, "shares_of_those_on_the_adsorbate": [0.07, 0.0]}}, "HSE06": {"clean_slab_over_the_whole_zone": {"highest_filled": -6.38, "lowest_empty": -4.23}, "free_adsorbate": {"highest_filled": -7.17}, "clean_slab_on_the_mesh": {"highest_filled": -6.44, "lowest_empty": -4.16}, "with_the_adsorbate_on_the_mesh": {"highest_filled": -6.5, "lowest_empty": -4.23, "shares_of_those_on_the_adsorbate": [0.03, 0.0]}}}, "runs_below": "They are those on the slab with its adsorbate, and any that ran out of memory. The references' had like inputs, and are left out with their warnings. The first steps were stopped after six on purpose, which our DFT code can call a failure.", "run_times": ["relaxations with a learned potential, and not DFT, 2 runs (51 atoms): 1 to 22 s each on one shared H100.", "anneals by molecular dynamics, and relaxations with a learned potential, and not DFT (51 atoms): 34 s on one shared H100.", "search for poses with the learned potential PET-MAD-S 1.6.0 and D3 (51 atoms): 184 s on 16 vCPUs (Intel Xeon).", "r²SCAN+rVV10 first steps from several poses in our DFT code, 3 runs (51 atoms): 127 to 244 s each on 8 vCPUs (AMD EPYC).", "r²SCAN+rVV10 relaxation in our DFT code, 4 runs (51 atoms): 26 to 33 s each on 8 vCPUs (AMD EPYC).", "r²SCAN+rVV10 forces at displaced structures, for vibrations, in our DFT code (51 atoms): 358 s on 8 vCPUs (AMD EPYC).", "r²SCAN+rVV10 single point in our DFT code, 2 runs (51 atoms): 272 to 362 s each on 8 vCPUs (AMD EPYC).", "rev-vdW-DF2 and RPBE single points in our DFT code (51 atoms): 33 s on 8 vCPUs (AMD EPYC).", "HSE06 single point in our DFT code (51 atoms): 15 s on one H200.", "ωB97M-V single point in our DFT code (51 atoms): 34 s on one H100."]}